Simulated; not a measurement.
{"formula": "CaMgAg2Al2", "space_group": "P-3m1", "property": "optical response and colour of a metal", "method": {"name": "r²SCAN", "program": "dft", "known_error": "In our tests on 21 metals, its reflectance near 633 nm missed the measured one by 4 percentage points in the median, but by 19 to 28 in copper, TiN and AuAl₂, and in an earlier test by 38 in VN."}, "notes": ["The spectrum is that of independent particles, without local fields or spin–orbit coupling. The free electrons' damping isn't calculated, but taken as 0.1 eV. The transitions between bands are smeared by 0.1 eV, and their lifetimes, which would smooth peaks and dips, are left out.", "A reflectance is a flat surface's at normal incidence, and the colour is that of its mirror reflection in daylight. They and ε are means over polarisations. The film is free-standing and has that mean ε, and the sunlight is AM1.5G. The sphere is far smaller than the wavelength, and a value for a range is a mean over photon energy. The dip is the lowest clear local minimum from 390 to 750 nm, and its place is only rough.", "r²SCAN puts the filled d bands of Ag too high, so any transitions from them begin too low, in a true metal by some tenths of an eV.", "The lowest plasmon is taken as the first energy at which ε₁ rises through zero with an ε₂ under 2, or under 5 if that zero is sharp. The strongest peak of energy loss can lie far higher. Over 8 eV ε₁ often grazes zero, so the plasmon can be many eV wide, and another zero could have counted. Its energy hasn't been tested against measurement."], "values": {"unscreened_plasma_energy_of_free_electrons_eV": 5.92, "least_unscreened_plasma_energy_over_polarisations_eV": 3.86, "polarisation_of_plasmon_and_onset": "across c", "lowest_plasmon_eV": 11.32, "interband_onset_eV": null, "reflectance_percent": {"450 nm": 65, "550 nm": 53, "633 nm": 62, "650 nm": 64}, "permittivity_at_633_nm": {"ε1": -8.2, "ε2": 15}, "dip_in_reflectance": {"wavelength_nm": 560, "reflectance_percent": 52}, "interband_ε2": {"0.5 eV": 34, "0.75 eV": 25, "1 eV": 17, "1.25 eV": 15, "1.5 eV": 18, "2 eV": 14, "3 eV": 9.8, "5 eV": 3.7}, "plasmonic_quality_−ε1/ε2_at_633_nm": 0.54, "colour_CIELAB": {"L*": 80, "a*": 5, "b*": -8, "C*": 9}, "sunlight_absorbed_by_an_opaque_piece_percent": 33, "daylight_through_a_10_nm_film_percent": 26, "width_of_hyperbolic_range_eV": 0.47, "absorption_of_a_small_sphere_in_water_um2_per_um3": {"400 to 700 nm": 16, "700 to 1350 nm": 4.4}, "mean_interband_ε2_from_800_to_2500_nm": 21}, "structure": {"cell": {"a": 4.508, "c": 7.138}, "sites": [["Ca", "1a", 0, 0, 0], ["Mg", "1b", 0, 0, 0.5], ["Ag", "2d", "1/3", "2/3", 0.3054], ["Al", "2d", "1/3", "2/3", 0.7033]], "relaxed_in": "r²SCAN", "starting_structure": "a calculated one from the Alexandria database"}, "ground_state": {"method": "r²SCAN", "program": "dft", "energy_above_hull_meV_per_atom": 69, "magnetic_order": "none"}, "notes_on_the_results": {"notes": ["The free electrons' plasma energy is 5.92 eV (6.7 across c and 3.9 along c). The plasmon is given for light polarised across c, where the crystal conducts best. That polarisation's ε₁ first rises through zero at 2.22 eV, but with an ε₂ of 14 that is too damped to count as a plasmon. The lowest zero that is sharp, or has little loss, is the plasmon at 11.32 eV.", "Up to 8 eV, the mean ε₂ of the transitions between bands has local peaks of 27 at 1.7 eV and 19 at 2.4 eV. For light polarised across c, the ε₂ of the transitions between bands is already over 1 at 0.3 eV, the lowest energy that is looked at, so no onset is given. A clear window, in which it stays under 1 just above the plasmon, is looked for only where the plasmon lies under 5 eV.", "At 633 nm, depending on the polarisation, it reflects 59% across c and 67% along c, a contrast of 8 points.", "Between 0.5 and 5 eV, a small sphere of it in water absorbs with its most prominent peak at 2.10 eV, where its cross-section for each volume is 16 μm² per μm³ and ε is −3.1 + 12i for the polarisation that absorbs most. By 5 eV that cross-section has risen further, to 152. The sphere's plasmon needs ε₁ near −3.5 and a small ε₂.", "From 0.90 eV to 1.37 eV the crystal is hyperbolic: ε₁ is negative for one polarisation and positive for another, and in both larger in size than ε₂. The loss matters least at 1.04 eV, where ε is −41 + 25i across c and 18 + 11i along c. Its lower end is set by the positive ε₁, and just beyond it ε is 8.6 + 9.1i along c. Its upper end is set by the positive ε₁, and just beyond it ε is 27 + 28i along c."]}, "run_times": {"this_property": ["r²SCAN single point with independent-particle optics (6 atoms, 576 k-points, 76 bands, k·p interpolation between the k-points): 44 s on 4 vCPUs (AMD EPYC)."]}}